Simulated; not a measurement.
{"formula": "ThCr2Ge2", "space_group": "I4/mmm", "property": "orbital make-up of the electronic states", "method": {"name": "r²SCAN, with Löwdin's projections of the states", "program": "our DFT code", "known_error": "In our tests on 61 crystals, our DFT code and VASP agreed within 0.05 eV on a centre and 1 point on a share nine times in ten, but another choice of orbitals often changes a share by 10 to 60% of itself, and typically moves a centre by 0.1 eV, or by 0.3 for an early metal's d and 0.7 for a metal's p."}, "notes": ["Our DFT code projects the states on free atoms' orbitals, made orthogonal by Löwdin's method, and our own script averages over energy, so counts and shares are approximate.", "A shell's centre is the mean energy of the middle 80% of its filled states, over all its element's atoms, and its marks are the means around their 10% and 90% points. Its count includes its share of the bonds, so a formally empty shell has one too.", "Energies are from the Fermi level, and states are counted down to −12 eV, or −17 for Th 6d, Cr 3d, Ge 4s and Ge 4p. A shell may have gaps between its marks, so its centre is a mean and needn't be a level. Weight in a distant band can pull a mark far out, and the centre too.", "Densities of states are of both spins, and are converged to about 5%, except beside narrow peaks and in dips. Those at the Fermi level are averaged over about 0.1 eV, so beside a steep edge they take in its tail.", "The rest of the states lies in shells that aren't named, such as most elements' outer s, or in no orbital, as between the atoms. Most metals' empty p shells aren't projected on, so their neighbours' counts and shares take in part of that weight.", "The d shell of Th is wide enough to take in part of the neighbours' states, so its weight in the filled states and at the Fermi level can be too high.", "The f shell of Th is empty in the free atom, so its count is mixed in from other states, and its weight in the filled states and at the Fermi level depends much on the projection.", "These states are calculated without spin–orbit coupling, which would split Th 5f and Th 6d.", "The remaining notes are on the crystal's structure and ground state.", "r²SCAN can give a metal moments that are too large, or that the real one lacks, and can choose the wrong order.", "r²SCAN's large moments on Cr made several metals' volumes over 5% too large in our tests."], "values": {"filled_shells": {"Th 6d": {"electrons_per_atom": 2.8, "centre_eV": -2.91, "lower_mark_eV": -8.0, "upper_mark_eV": -1.0}, "Th 5f": {"electrons_per_atom": 0.5, "centre_eV": -1.9, "lower_mark_eV": -5.1, "upper_mark_eV": -0.3}, "Cr 3d": {"electrons_per_atom": 5.0, "centre_eV": -2.29, "lower_mark_eV": -4.1, "upper_mark_eV": -1.1}, "Ge 4s": {"electrons_per_atom": 1.3, "centre_eV": -9.4, "lower_mark_eV": -10.8, "upper_mark_eV": -5.6}, "Ge 4p": {"electrons_per_atom": 3.0, "centre_eV": -3.35, "lower_mark_eV": -5.9, "upper_mark_eV": -1.4}}, "states_at_the_fermi_level_per_eV_per_atom": 0.32, "mean_states_per_eV_per_atom_in_ranges_from_the_fermi_level": {"−1.5 to 0 eV": 0.51, "−0.3 to 0 eV": 0.24, "0 to 0.3 eV": 0.46, "0 to 1.5 eV": 0.77}, "shares_at_the_fermi_level_percent": {"Cr 3d": 45, "Ge 4p": 17, "Th 5f": 16, "Th 6d": 13, "Ge 4s": 2, "the rest": 6}, "states_at_the_fermi_level_per_eV_per_atom_of_its_element": {"Th 6d": 0.22, "Th 5f": 0.25, "Cr 3d": 0.36, "Ge 4s": 0.02, "Ge 4p": 0.14}}, "structure": {"cell": {"a": 4.197, "c": 10.775}, "sites": [["Th", "2a", 0, 0, 0], ["Cr", "4d", 0, 0.5, 0.25], ["Ge", "4e", 0, 0, 0.3835]], "relaxed_in": "r²SCAN", "starting_structure": "a calculated one from the Materials Project"}, "ground_state": {"method": "r²SCAN", "program": "our DFT code", "energy_above_hull_meV_per_atom": 0, "magnetic_order": "antiferromagnetic"}, "notes_on_the_results": {"notes": ["Within 1.5 eV of the Fermi level the density of states, per eV and atom and averaged over about 0.1 eV, is highest (1.58) at the upper end of that range. Within 1.5 eV of the Fermi level it is lowest (0.18) at +0.75 eV."]}, "run_times": {"this_property": ["Our DFT code, r²SCAN single point with density of states (5 atoms, 9×9×9 k-mesh, 17×17×17 k-mesh for the density of states, spin-polarised): 51 s on 16 vCPUs (AMD EPYC)."]}}